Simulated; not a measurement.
{"formula": "CoPtSn4", "space_group": "P4/mmm", "property": "electric field gradients and quadrupole couplings", "method": {"name": "r²SCAN", "program": "dft", "known_error": "These runs use's own PAW data, which differ from the ground state's."}, "notes": ["The gradients are for atoms at rest. Vzz is the tensor's principal value of largest size. A coupling is the size of eQVzz/h, for the isotope's tabulated quadrupole moment Q (Stone, IAEA, INDC(NDS)-0833, 2021).", "Spin–orbit coupling is left out, which can move the gradients at and beside Pt and Sn. In our tests it moved some heavy elements' by next to nothing, and Bi's in Bi₂Se₃ by over half.", "We haven't compared a gradient at Pt with measurement, so the known error doesn't cover it.", "The remaining notes are on the crystal's structure and ground state.", "r²SCAN puts the magnetic metals Cr, Fe and Co too low in energy beside many of their compounds, so one that has been made can seem unstable, most of all where that element is among its competing phases. r²SCAN puts grey tin, the reference for Sn, about 0.1 eV per atom too far below white tin, the metal (against the real difference in Mehl et al., arXiv:2010.07168). So a metal's formation energy can be about 0.1 eV too high for each Sn atom, as our fit to measured intermetallics also finds, with a wide scatter. That changes its energy above the hull only where elemental Sn is a competing phase."], "caution": "Some of these results are doubtful; see the notes after them.", "values": {"sites": {"Co": {"Vzz_1e21_V_per_m2": -0.8, "asymmetry": 0.0, "isotope": "59Co", "quadrupole_coupling_size_MHz": 8.09, "highest_NQR_line_MHz": 1.73}, "Pt": {"Vzz_1e21_V_per_m2": 1.25, "asymmetry": 0.0, "Vzz_axis": "along c"}, "Sn": {"Vzz_1e21_V_per_m2": -6.3, "asymmetry": 0.92}}}, "structure": {"cell": {"a": 4.438, "c": 6.372}, "sites": [["Co", "1a", 0, 0, 0], ["Pt", "1d", 0.5, 0.5, 0.5], ["Sn", "4i", 0, 0.5, 0.2375]], "relaxed_in": "r²SCAN", "starting_structure": "a calculated one from the Open Quantum Materials Database"}, "ground_state": {"method": "r²SCAN", "program": "dft", "energy_above_hull_meV_per_atom": 22, "magnetic_order": "none"}, "notes_on_the_results": {"notes": ["At Pt, a coarser mesh of k-points changes the gradient by 8%.", "By Löwdin's projections in the DFT code, Pt's d orbitals hold 9.06 electrons, and dxy + dx²−y² − (dxz + dyz)/2 − dz² is +0.03, with z along the axis of Vzz. These counts move charge from anions to cations, so they compare only between sites with like neighbours, and to about 0.03 electron. A positive imbalance makes Vzz more positive, but uneven p orbitals, which aren't counted, often outweigh it.", "The gradient at Pt is what is left of large parts that cancel.", "At Co and Sn, a coarser mesh of k-points may change the gradient by up to a quarter, or by 0.04 × 10²¹ V/m² where it is small.", "Where the asymmetry is near 1, Vzz's sign and axis say little.", "The remaining notes are on the crystal's structure and ground state.", "Another structure of this formula, one built by analogy with a form of CoNiSi₄, in space group R-3m, lies 8 meV per atom below the crystal."]}, "run_times": {"this_property": ["r²SCAN single point with electric field gradients (6 atoms, 3,042 k-points): 74 s on 4 vCPUs (Intel Xeon).", "r²SCAN single point with electric field gradients on a coarser k-mesh as a check (6 atoms, 1,372 k-points): 36 s on 4 vCPUs (Intel Xeon).", "r²SCAN single point (6 atoms, 720 k-points): 13 s on 4 vCPUs (AMD EPYC).", "Together these used 8.2 vCPU-minutes."]}}